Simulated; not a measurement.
{"formula": "CaSnSb2", "space_group": "I4/mcm", "property": "band gap", "method": {"name": "HSE06, without phonons or spin–orbit coupling, but for the values that name the coupling", "program": "dft", "known_error": "In our tests HSE06 closed several narrow gaps, of up to 0.3 eV, and an optical one of 0.75 eV. A zero can also be false where the real crystal has a lower symmetry."}, "values": {"band_gap_eV": 0.0, "band_gap_with_spin_orbit_eV": 0.0}, "structure": {"cell": {"a": 8.071, "c": 7.095}, "sites": [["Ca", "4a", 0, 0, 0.25], ["Sn", "4b", 0, 0.5, 0.25], ["Sb", "8h", 0.1983, 0.6983, 0]], "relaxed_in": "r²SCAN+rVV10", "starting_structure": "a calculated one from the Alexandria database"}, "ground_state": {"method": "r²SCAN+rVV10", "program": "dft", "energy_above_hull_meV_per_atom": 37, "band_gap_eV": 0.0, "band_gap_with_spin_orbit_eV": 0.0, "magnetic_order": "none"}, "notes_on_the_results": {"notes": ["When HSE06 is made self-consistent with spin–orbit coupling, there is still no gap."]}, "run_times": {"this_property": ["HSE06 single point with band energies (8 atoms, 4×4×4 k-mesh, bands at 5 k-points): 19 s on 16 vCPUs (AMD EPYC).", "r²SCAN+SOC single point with band energies (8 atoms, 5×5×5 k-mesh, with a search for the band edges over many further k-points): 20 s on 16 vCPUs (AMD EPYC).", "HSE06+SOC single point with band energies (8 atoms, 4×4×4 k-mesh, bands at 3 k-points): 1.9 min on 32 vCPUs (AMD EPYC).", "r²SCAN single point, 2 runs (8 atoms): 6 s (45 k-points) and 16 s (360 k-points) on 4 vCPUs (AMD EPYC).", "r²SCAN single point with band energies, 3 runs (8 atoms, 192 k-points): from 12 s (bands at 13 k-points) to 22 s (bands at 94 k-points) on 4 vCPUs (AMD EPYC), summing to 47 s.", "r²SCAN single point with band energies (8 atoms, 192 k-points, bands at 311 k-points): 21 s on 16 vCPUs (AMD EPYC).", "Together these used 80 vCPU-minutes."]}}